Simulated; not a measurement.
{"series": "Core levels after a step on several surfaces: first AlMe₂Cl monomer binds at X–H and loses Me as CH₄; and in this step NH₃ replaces the grafted group's Me with NH₂, releasing CH₄", "what_changes": "the surface", "about": "These values are gathered from the members' own records, and the series may have further members that aren't given here. A pair of members is compared in the methods that have both. The methods disagree on it if two put it in opposite orders, each by more than any stated margin, and it's otherwise too close to tell if one is within that margin. Signs are counted likewise. A percentage is null where the mean size is within the margin. Agreement between methods doesn't show that they're right.", "quantities": [{"quantity": "Al 2p3/2 binding energy from the clean face's vacuum level, in eV", "methods_and_checks": ["Plane-wave PAW DFT in VASP 6.6.1, as the difference of total energies with and without a core hole, corrected on a surface for the hole's periodic images. Each functional takes the same structure, which r²SCAN+rVV10 in our DFT code relaxed, mostly from a learned potential's proposal. Each element's binding energies are tied to one measured line, so the functionals' agreement on their size shows little, and it's their changes between members that test them. The runs have a frozen core, and on our test molecules r²SCAN's 2p shifts of Al, Si, P and S were on average 6 to 7% larger than all-electron PySCF's, by up to 0.6 eV, and some metals' were off by as large a share or more. A small shift whose initial- and final-state parts nearly cancel can be off by a larger one. A member with unlike atoms of an element gives the sort that its note names. Unless the quantity names an element, that atom can be of another element from one member to the next, as the one that binds comes first. Outside metals each face has its own zero, its vacuum level, so a change of binding energy between faces includes that of their potentials, and spectra wouldn't show it as it stands. Members can differ in their site and coverage, and their own records have the known errors."], "members": [{"member": "AlN(10-10), with one NH₂ on each top Al and one H on each top N", "note": "2p3/2 of Al in AlClH2N, bonded to N and Cl, and to 2 N of the surface; its sort is unchecked against measurements", "r²SCAN": 78.14, "HSE06": 78.08, "PBEsol": 77.9}, {"member": "β-Si₃N₄(0001) with 6.0 NH₂ and 6.0 NH per nm²", "note": "2p3/2 of Al in AlClH2N, bonded to N and Cl, and to 3 N of the surface; its sort is unchecked against measurements", "r²SCAN": 77.87, "HSE06": 77.8, "PBEsol": 77.66}], "agreement": {"margin": 0.1, "all methods": {"on_each_member's_sign": {"agree": 2, "disagree": 0}, "on_each_pair's_order": {"agree": 1, "disagree": 0}}, "HSE06 against r²SCAN": {"on_each_member's_sign": {"agree": 2, "disagree": 0}, "on_each_pair's_order": {"agree": 1, "disagree": 0}, "mean_difference": -0.065, "mean_absolute_difference_as_percent_of_the_mean_size": 0.1, "mean_absolute_difference_in_changes_between_members_as_percent_of_their_mean_size": 3.7}, "PBEsol against r²SCAN": {"on_each_member's_sign": {"agree": 2, "disagree": 0}, "on_each_pair's_order": {"agree": 1, "disagree": 0}, "mean_difference": -0.225, "mean_absolute_difference_as_percent_of_the_mean_size": 0.3, "mean_absolute_difference_in_changes_between_members_as_percent_of_their_mean_size": 11.1}}}, {"quantity": "Cl 2p3/2 binding energy from the clean face's vacuum level, in eV", "methods_and_checks": ["Plane-wave PAW DFT in VASP 6.6.1, as the difference of total energies with and without a core hole, corrected on a surface for the hole's periodic images. Each functional takes the same structure, which r²SCAN+rVV10 in our DFT code relaxed, mostly from a learned potential's proposal. Each element's binding energies are tied to one measured line, so the functionals' agreement on their size shows little, and it's their changes between members that test them. The runs have a frozen core, and on our test molecules r²SCAN's 2p shifts of Al, Si, P and S were on average 6 to 7% larger than all-electron PySCF's, by up to 0.6 eV, and some metals' were off by as large a share or more. A small shift whose initial- and final-state parts nearly cancel can be off by a larger one. A member with unlike atoms of an element gives the sort that its note names. Unless the quantity names an element, that atom can be of another element from one member to the next, as the one that binds comes first. Outside metals each face has its own zero, its vacuum level, so a change of binding energy between faces includes that of their potentials, and spectra wouldn't show it as it stands. Members can differ in their site and coverage, and their own records have the known errors."], "members": [{"member": "AlN(10-10), with one NH₂ on each top Al and one H on each top N", "note": "2p3/2 of Cl in AlClH2N, bonded to Al; its sort is unchecked against measurements", "r²SCAN": 203.37, "HSE06": 203.34, "PBEsol": 203.34}, {"member": "β-Si₃N₄(0001) with 6.0 NH₂ and 6.0 NH per nm²", "note": "2p3/2 of Cl in AlClH2N, bonded to Al; its sort is unchecked against measurements", "r²SCAN": 202.64, "HSE06": 202.6, "PBEsol": 202.68}], "agreement": {"margin": 0.1, "all methods": {"on_each_member's_sign": {"agree": 2, "disagree": 0}, "on_each_pair's_order": {"agree": 1, "disagree": 0}}, "HSE06 against r²SCAN": {"on_each_member's_sign": {"agree": 2, "disagree": 0}, "on_each_pair's_order": {"agree": 1, "disagree": 0}, "mean_difference": -0.035, "mean_absolute_difference_as_percent_of_the_mean_size": 0.0, "mean_absolute_difference_in_changes_between_members_as_percent_of_their_mean_size": 1.4}, "PBEsol against r²SCAN": {"on_each_member's_sign": {"agree": 2, "disagree": 0}, "on_each_pair's_order": {"agree": 1, "disagree": 0}, "mean_difference": 0.005, "mean_absolute_difference_as_percent_of_the_mean_size": 0.0, "mean_absolute_difference_in_changes_between_members_as_percent_of_their_mean_size": 9.6}}}, {"quantity": "N 1s binding energy from the clean face's vacuum level, in eV", "methods_and_checks": ["Plane-wave PAW DFT in VASP 6.6.1, as the difference of total energies with and without a core hole, corrected on a surface for the hole's periodic images. Each functional takes the same structure, which r²SCAN+rVV10 in our DFT code relaxed, mostly from a learned potential's proposal. Each element's binding energies are tied to one measured line, so the functionals' agreement on their size shows little, and it's their changes between members that test them. The runs have a frozen core, and on our test molecules r²SCAN's 2p shifts of Al, Si, P and S were on average 6 to 7% larger than all-electron PySCF's, by up to 0.6 eV, and some metals' were off by as large a share or more. A small shift whose initial- and final-state parts nearly cancel can be off by a larger one. A member with unlike atoms of an element gives the sort that its note names. Unless the quantity names an element, that atom can be of another element from one member to the next, as the one that binds comes first. Outside metals each face has its own zero, its vacuum level, so a change of binding energy between faces includes that of their potentials, and spectra wouldn't show it as it stands. Members can differ in their site and coverage, and their own records have the known errors."], "members": [{"member": "AlN(10-10), with one NH₂ on each top Al and one H on each top N", "note": "1s of N in AlClH2N, bonded to 2 H and Al; its sort is unchecked against measurements", "r²SCAN": 401.85, "HSE06": 401.87, "PBEsol": 401.87}, {"member": "β-Si₃N₄(0001) with 6.0 NH₂ and 6.0 NH per nm²", "note": "1s of N in AlClH2N, bonded to 2 H and Al; its sort is unchecked against measurements", "r²SCAN": 401.82, "HSE06": 401.82, "PBEsol": 401.9}], "agreement": {"margin": 0.1, "all methods": {"on_each_member's_sign": {"agree": 2, "disagree": 0}, "on_each_pair's_order": {"agree": 0, "disagree": 0, "too_close_to_tell": 1}}, "HSE06 against r²SCAN": {"on_each_member's_sign": {"agree": 2, "disagree": 0}, "on_each_pair's_order": {"agree": 0, "disagree": 0, "too_close_to_tell": 1}, "mean_difference": 0.01, "mean_absolute_difference_as_percent_of_the_mean_size": 0.0, "mean_absolute_difference_in_changes_between_members_as_percent_of_their_mean_size": null}, "PBEsol against r²SCAN": {"on_each_member's_sign": {"agree": 2, "disagree": 0}, "on_each_pair's_order": {"agree": 0, "disagree": 0, "too_close_to_tell": 1}, "mean_difference": 0.05, "mean_absolute_difference_as_percent_of_the_mean_size": 0.0, "mean_absolute_difference_in_changes_between_members_as_percent_of_their_mean_size": null}}}, {"quantity": "shift from the substrate's own line, of a surface atom that the species has changed, in eV", "methods_and_checks": ["Plane-wave PAW DFT in VASP 6.6.1, as the difference of total energies with and without a core hole, corrected on a surface for the hole's periodic images. Each functional takes the same structure, which r²SCAN+rVV10 in our DFT code relaxed, mostly from a learned potential's proposal. Each element's binding energies are tied to one measured line, so the functionals' agreement on their size shows little, and it's their changes between members that test them. The runs have a frozen core, and on our test molecules r²SCAN's 2p shifts of Al, Si, P and S were on average 6 to 7% larger than all-electron PySCF's, by up to 0.6 eV, and some metals' were off by as large a share or more. A small shift whose initial- and final-state parts nearly cancel can be off by a larger one. A member with unlike atoms of an element gives the sort that its note names. Unless the quantity names an element, that atom can be of another element from one member to the next, as the one that binds comes first. Outside metals each face has its own zero, its vacuum level, so a change of binding energy between faces includes that of their potentials, and spectra wouldn't show it as it stands. Members can differ in their site and coverage, and their own records have the known errors."], "members": [{"member": "AlN(10-10), with one NH₂ on each top Al and one H on each top N", "note": "1s of surface N bonded to 3 Al, and to Al of the species; its sort is unchecked against measurements", "r²SCAN": 0.23, "HSE06": 0.23, "PBEsol": 0.23}, {"member": "β-Si₃N₄(0001) with 6.0 NH₂ and 6.0 NH per nm²", "note": "1s of surface N bonded to 2 Si, and to Al of the species; its sort is unchecked against measurements", "r²SCAN": -0.38, "HSE06": -0.36, "PBEsol": -0.35}], "agreement": {"margin": 0.1, "all methods": {"on_each_member's_sign": {"agree": 2, "disagree": 0}, "on_each_pair's_order": {"agree": 1, "disagree": 0}}, "HSE06 against r²SCAN": {"on_each_member's_sign": {"agree": 2, "disagree": 0}, "on_each_pair's_order": {"agree": 1, "disagree": 0}, "mean_difference": 0.01, "mean_absolute_difference_as_percent_of_the_mean_size": 3.3, "mean_absolute_difference_in_changes_between_members_as_percent_of_their_mean_size": 3.3}, "PBEsol against r²SCAN": {"on_each_member's_sign": {"agree": 2, "disagree": 0}, "on_each_pair's_order": {"agree": 1, "disagree": 0}, "mean_difference": 0.015, "mean_absolute_difference_as_percent_of_the_mean_size": 4.9, "mean_absolute_difference_in_changes_between_members_as_percent_of_their_mean_size": 4.9}}}]}